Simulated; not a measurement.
{"formula": "La2ZnSb", "space_group": "Amm2", "property": "altermagnetism and spin splitting", "method": {"name": "r²SCAN+rVV10", "program": "dft", "known_error": "Its classing of a given order agreed with a second analysis for all 137 antiferromagnets in our tests, so it is as sure as the calculated order and structure."}, "notes": ["The values leave out spin–orbit coupling.", "The remaining notes are on the crystal's structure and ground state.", "r²SCAN+rVV10 can give a metal moments that are too large, or that the real one lacks, and can choose the wrong order."], "values": {"is_altermagnet": false, "largest_spin_moment_within_a_sphere_μB": 0.21}, "structure": {"cell": {"a": 4.35, "b": 4.566, "c": 11.868}, "sites": [["La", "2a", 0, 0, 0], ["La", "2b", 0.5, 0, 0.2908], ["Zn", "2a", 0, 0, 0.7306], ["Sb", "2b", 0.5, 0, 0.5771]], "relaxed_in": "r²SCAN+rVV10", "starting_structure": "a calculated one from the Alexandria database"}, "ground_state": {"method": "r²SCAN+rVV10", "program": "dft", "energy_above_hull_meV_per_atom": 80, "magnetic_order": "antiferromagnetic"}, "notes_on_the_results": {"notes": ["In the calculated order, spins are parallel out to 4.01 Å, and opposed in all of the La1–La2 pairs at 4.08 Å and in none of the La1–La1 pairs at 4.35 Å. An element's sites are numbered as they come in the structure. The real crystal's pattern can be another.", "It isn't an altermagnet, since a translation takes one spin's atoms to the other's, which makes the two spins' bands the same at every k-point. None of the orders that were searched is one."]}}